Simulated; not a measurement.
{"formula": "Sr3Ga2GeSi", "space_group": "Imm2", "property": "Bader charges", "method": {"name": "r²SCAN, with Bader's analysis of the density", "program": "our DFT code", "known_error": "In our tests on over 100 crystals, our DFT code's and VASP's mean charges of an element differed by 0.01 e in the median, and by about 0.3 e at most, in perchlorates, where our DFT code's match a calculation with all the electrons."}, "notes": ["A Bader charge is not an oxidation state: in a salt it's usually smaller, and in an alloy it also counts how the atoms share the space.", "Our own script averages the atoms' charges, and gives any maximum of the density on a bond between two like atoms of a non-metal or metalloid to those atoms.", "Electrons between the atoms, as in an electride, count as an atom's unless the density has a maximum there."], "structure": {"cell": {"a": 4.185, "b": 4.795, "c": 18.969}, "sites": [["Sr", "2a", 0, 0, 0], ["Sr", "2a", 0, 0, 0.3658], ["Sr", "2b", 0, 0.5, 0.6823], ["Ga", "2b", 0, 0.5, 0.1176], ["Ga", "2b", 0, 0.5, 0.2464], ["Ge", "2a", 0, 0, 0.822], ["Si", "2a", 0, 0, 0.5454]], "relaxed_in": "r²SCAN", "starting_structure": "a calculated one from the Open Quantum Materials Database"}, "values": {"mean_charges_e": {"Sr": 1.33, "Ga": -0.55, "Ge": -1.47, "Si": -1.42}, "mean_basin_volumes_Å3": {"Sr": 21.4, "Ga": 25.4, "Ge": 37.9, "Si": 37.4}}, "ground_state": {"method": "r²SCAN", "program": "our DFT code", "energy_above_hull_meV_per_atom": 0, "magnetic_order": "none"}, "run_times": {"this_property": ["Our DFT code, r²SCAN single point with Bader charges (7 atoms, 512 k-points): 44 s on 4 vCPUs (AMD EPYC)."]}}